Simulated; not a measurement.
{"formula": "Na3U3NpN8", "space_group": "R-3m", "property": "band gap", "method": {"name": "HSE06, without phonons or spin–orbit coupling", "program": "dft", "known_error": "We have no test on such magnets, and in our tests on four magnetic dioxides of actinides HSE06 missed the measured gap by 0.3 eV on average."}, "notes": ["The least direct gap is taken within one spin.", "HSE06 with spin–orbit coupling isn't set up here for magnets.", "Coordinates of k are in the reciprocal axes of the conventional cell.", "The remaining notes are on the crystal's structure and ground state.", "A partly filled 5f shell has several states in r²SCAN, and a calculation can end in one that is up to 0.1 eV per atom above the lowest, with another gap and another ranking of the magnetic orders. In our tests against measurement, r²SCAN bound U₂N₃ too strongly, by 0.12 to 0.15 eV per atom, though it had UN's formation energy right.", "The ground state's moments on uranium and neptunium are the spins alone, without the orbital moments that spin–orbit coupling brings. The real moments on uranium and neptunium, and their order, may be quite different, or they may vanish.", "r²SCAN puts the filled 5f levels of uranium and neptunium too high and the empty ones too low, so the real gap may be much wider than r²SCAN's.", "The ground state's two gaps alone don't show whether spin–orbit coupling has inverted the bands.", "r²SCAN can choose the wrong magnetic order, or give one to a crystal that really has none."], "values": {"band_gap_eV": 2.22, "gap_type": "between opposite spins", "valence_top_at": "zone-boundary point k = (0, 0, 1.5)", "conduction_bottom_at": "zone-boundary point k = (0.5, 0, 0.5)", "least_direct_gap_eV": 2.5, "least_direct_gap_at": "zone-boundary point k = (0, 0, 1.5)", "band_gap_with_spin_orbit_eV": null}, "structure": {"cell": {"a": 7.003, "c": 16.891}, "sites": [["Na", "9d", 0.5, 0, 0.5], ["U", "9e", 0.5, 0, 0], ["Np", "3a", 0, 0, 0], ["N", "6c", 0, 0, 0.2724], ["N", "18h", 0.1603, 0.8397, 0.0574]], "relaxed_in": "r²SCAN", "starting_structure": "a calculated one from the Alexandria database"}, "ground_state": {"method": "r²SCAN", "program": "dft", "energy_above_hull_meV_per_atom": 74, "band_gap_eV": 0.56, "band_gap_with_spin_orbit_eV": 0.36, "magnetic_order": "ferrimagnetic"}, "notes_on_the_results": {"notes": ["The valence top is in the spin of the positive moments, and the conduction bottom in the other.", "Spin–orbit coupling, which is left out, splits the 5f bands of uranium and neptunium, and may change this gap markedly."]}, "run_times": {"this_property": ["HSE06 single point with band energies, 2 runs (15 atoms, 3×3×3 k-mesh, bands at 5 k-points, spin-polarised): 3.2 to 4.2 min each on 16 vCPUs (Intel Xeon).", "PBEsol+U single point, 2 runs (15 atoms, 16 k-points, spin-polarised): 12 to 17 s each on 4 vCPUs (AMD EPYC).", "PBEsol+U search for the lowest filling of the orbitals (15 atoms, 16 k-points, spin-polarised, light settings): 23 s on 4 vCPUs (AMD EPYC).", "Together these used 2.0 vCPU-hours."]}}